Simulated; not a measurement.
{"formula": "GaTa2V2Se8", "space_group": "Imm2", "property": "band gap and magnetic moments under pressure", "method": {"name": "r²SCAN, from cells of slightly less and more volume with the shape and atoms relaxed, at 0 K", "program": "dft", "known_error": "In our tests of r²SCAN on nine mostly stiff crystals without moments, the gap's dE/d ln V was on average 1.0 eV from the measured one and its dE/dP 7 meV per GPa, though a soft crystal's error per GPa can be many times that, and those tests say nothing of a magnet's slopes."}, "notes": ["The slopes leave out spin–orbit coupling, which can change them.", "The remaining notes are on the crystal's structure and ground state.", "r²SCAN can choose the wrong magnetic order, or give one to a crystal that really has none."], "caution": "Some of these results are doubtful; see the notes after them.", "structure": {"cell": {"a": 7.38, "b": 7.437, "c": 10.37}, "sites": [["Ga", "2a", 0, 0, 0], ["Ta", "4c", 0.2094, 0, 0.3948], ["V", "4d", 0, 0.223, 0.6062], ["Se", "4c", 0.2593, 0, 0.6272], ["Se", "4c", 0.272, 0, 0.1301], ["Se", "4d", 0, 0.2627, 0.363], ["Se", "4d", 0, 0.2685, 0.8616]], "relaxed_in": "r²SCAN", "starting_structure": "a guess, made by putting other elements into another crystal's structure, and relaxing or resizing it with learned potentials"}, "values": {"gap_slope_with_pressure_meV_per_GPa": -18.5, "gap_slope_with_log_volume_eV": 1.11, "least_direct_gap_slope_with_log_volume_eV": 0.41, "log_moment_slope_with_log_volume": 0.96, "hydrostatic_bulk_modulus_GPa": 59.9}, "ground_state": {"method": "r²SCAN", "program": "dft", "energy_above_hull_meV_per_atom": 0, "band_gap_eV": 0.16, "band_gap_with_spin_orbit_eV": 0.16, "magnetic_order": "ferrimagnetic", "kind_of_order_is_decided_in_this_method": false}, "notes_on_the_results": {"notes": ["With 1% less and more volume (steps of 0.01 in ln V), and the shape and atoms relaxed, in the same magnetic order, the pressure changes by +0.61 and −0.58 GPa, which is a bulk modulus of 59.9 GPa. Each 1% of volume changes a by 0.30%, b by 0.39% and c by 0.32%.", "The r²SCAN gap changes by −11 meV when squeezed and by +11 meV when stretched, so dE/d ln V is 1.11 eV and dE/dP is −18.5 meV per GPa.", "The least direct gap changes by −4 meV when squeezed and by +4 meV when stretched, so its dE/d ln V is 0.41 eV and its dE/dP is −6.9 meV per GPa.", "The integral of the spin density's size, which is 0.49 μB per atom, changes by −0.98% when squeezed and by +0.95% when stretched, so d ln m/d ln V is 0.96. The net moment doesn't change.", "A slope of under 1 eV in the volume is within the method's error, so even its sign is unsure.", "The remaining notes are on the crystal's structure and ground state.", "The magnetic order is undecided, since the runs disagree on how the lowest states rank.", "In its magnetic order, a distortion shifts atoms by up to 0.04 Å, which is averaged out in the structure that is given.", "Calculated moments can open a gap as narrow as this crystal's in one that is really a metal, as r²SCAN's do in TaSe₂, though a real gap may also be wider."]}, "run_times": {"this_property": ["r²SCAN relaxation in a fixed cell, 6 runs (26 atoms, 72 k-points, spin-polarised): from 97 s (1 step) to 5.3 min (5 steps) on 16 vCPUs (Intel Xeon), summing to 20 min.", "r²SCAN single point with band energies, 3 runs (26 atoms, 72 k-points, bands at 75 k-points, spin-polarised): 2.5 to 2.6 min each on 16 vCPUs (Intel Xeon), summing to 7.6 min.", "Together these used 7.2 vCPU-hours."]}}